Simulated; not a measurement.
{"formula": "BaTb2O4", "space_group": "Pnma", "property": "lattice thermal conductivity", "of": {"temperature_K": 300}, "method": {"name": "the phonons' Boltzmann equation with three-phonon, four-phonon and isotope scattering, and wave-like tunnelling between branches, on forces from r²SCAN", "program": "Our DFT code, phono3py 4.13 and FourPhonon 1.3, with our own scripts for the force constants", "known_error": "In our test of r²SCAN near 300 K on 44 crystals that are bonded in three dimensions, it lay typically 13% above single crystals' measured values and 50% above polycrystals', and one in ten was off by a factor of 2."}, "notes": ["The crystal is taken as perfectly ordered, and any mixing of its elements on one kind of site, as in a solid solution, would usually lower the conductivity, and greatly if their masses differ widely.", "The conductivity is a mean over directions, for the perfect lattice as it is at 0 K, whether or not that survives to this temperature.", "The force constants were fitted to the forces in 50 randomly displaced supercells, with Born charges found by perturbation theory in our DFT code with r²SCAN.", "The strongest bonds set the cubic forces' share, which says little of a loosely held atom.", "The carriers' medians are weighted by the heat that each mode carries, and that of the free path needn't be the product of the other two. These medians follow whichever modes still carry the heat, so more scattering can raise them.", "The carriers' speed along a direction is only its part that way, and the figures that name no direction are of the mean.", "Branches are counted from the lowest at each wavevector.", "The phonons' mesh has 195 wavevectors, and a listed mode's share of the heat is that of all its equivalent wavevectors together. The modes nearest Γ also stand for the longer waves that the mesh misses, so their shares, and those of the lowest frequencies, depend on the mesh.", "Tunnelling between branches is in the conductivity, and is left out of the shares of the heat and of the medians.", "The 4f levels of Tb, which scatter phonons and hold heat in a real crystal, are left out.", "An element's sites are numbered in the order in which the structure lists them.", "Wavevectors q are in the reciprocal axes of the conventional cell.", "Our tests of these vibrations against measurement had no crystal with a partly filled 4f shell in the core.", "The remaining notes are on the crystal's structure and ground state.", "Tb is calculated as trivalent, with its 4f electrons held in the core, so their moment and levels are left out. Its PAW file is pslibrary's, regenerated with an added f projector that was set by agreement with VASP.", "Tb's filled 4f level can really lie above the anions' bands, and narrow the gap greatly.", "The gap in r²SCAN is usually too narrow, unless a real 4f level lies inside it."], "caution": "The crystal's structure or ground state is in some doubt; see the notes after the results.", "values": {"conductivity_W_per_m_K": 5.3, "conductivity_by_axis_W_per_m_K": {"a": 4.0, "b": 8.5, "c": 3.6}, "isotopically_pure_conductivity_W_per_m_K": 5.4, "conductivity_in_100_nm_grains_W_per_m_K": 3.7, "conductivity_by_axis_within_one_100_nm_grain_W_per_m_K": {"a": 2.6, "b": 6.3, "c": 2.3}, "frequency_below_which_heat_is_carried_in_100_nm_grains_cm-1": {"50%": 76, "90%": 146}, "percent_of_heat_by_the_lowest_three_branches_in_100_nm_grains": 34, "lattice_thermal_diffusivity_mm2_per_s": 2.4, "isochoric_heat_capacity_MJ_per_m3_K": 2.25, "heat_carriers": {"median_free_path_nm": 34, "median_speed_km_per_s": 2.5, "median_lifetime_ps": 13, "percent_of_heat_capacity_that_carries_half_the_heat": 1.0}, "heat_carriers_along_the_best_direction": {"median_speed_km_per_s": 1.9, "median_lifetime_ps": 6.7, "percent_of_heat_capacity_that_carries_half_the_heat": 1.7}, "heat_carriers_along_the_worst_direction": {"median_speed_km_per_s": 2.0, "median_lifetime_ps": 23, "percent_of_heat_capacity_that_carries_half_the_heat": 0.24}, "frequency_below_which_heat_is_carried_cm-1": {"50%": 56, "90%": 131}, "percent_of_heat_by_frequency_cm-1": {"0 to 20": 5, "20 to 40": 25, "40 to 60": 24, "60 to 80": 11, "80 to 100": 11, "100 to 120": 10, "120 to 140": 7, "140 to 160": 3, "160 to 180": 1, "over 180": 4}, "percent_of_heat_by_branch": {"1": 16, "2": 20, "3": 12, "4": 5, "5": 6, "6": 1, "7 to 84": 39}, "modes_that_carry_the_most_heat": [{"branch": 3, "at": "q = (0, 1/13, 0)", "equivalent_wavevectors": 2, "frequency_cm-1": 42, "speed_km_per_s": 5.6, "lifetime_ps": 43, "percent_of_heat": 4.4}, {"branch": 3, "at": "q = (1/5, 1/13, 0)", "equivalent_wavevectors": 4, "frequency_cm-1": 50, "speed_km_per_s": 5.0, "lifetime_ps": 21, "percent_of_heat": 3.0}, {"branch": 2, "at": "q = (1/5, 1/13, 1/3)", "equivalent_wavevectors": 8, "frequency_cm-1": 40, "speed_km_per_s": 2.8, "lifetime_ps": 30, "percent_of_heat": 2.8}, {"branch": 2, "at": "q = (0, 1/13, 1/3)", "equivalent_wavevectors": 4, "frequency_cm-1": 34, "speed_km_per_s": 2.7, "lifetime_ps": 45, "percent_of_heat": 2.3}, {"branch": 3, "at": "q = (1/5, 0, 0)", "equivalent_wavevectors": 2, "frequency_cm-1": 31, "speed_km_per_s": 4.8, "lifetime_ps": 34, "percent_of_heat": 2.1}, {"branch": 2, "at": "q = (1/5, 1/13, 0)", "equivalent_wavevectors": 4, "frequency_cm-1": 29, "speed_km_per_s": 3.0, "lifetime_ps": 43, "percent_of_heat": 2.1}, {"branch": 2, "at": "q = (0, 0, 1/3)", "equivalent_wavevectors": 2, "frequency_cm-1": 25, "speed_km_per_s": 2.7, "lifetime_ps": 63, "percent_of_heat": 2.1}, {"branch": 2, "at": "q = (1/5, 0, 0)", "equivalent_wavevectors": 2, "frequency_cm-1": 18, "speed_km_per_s": 2.7, "lifetime_ps": 93, "percent_of_heat": 1.9}], "heat_capacity_weighted_anharmonic_linewidth_percent_of_frequency": 2.4, "cubic_forces_at_classical_thermal_displacements_percent_of_harmonic": 16, "four_phonon_percent_of_heat_carrying_phonons_scattering": 6, "tunnelling_percent_of_conductivity": 7}, "structure": {"cell": {"a": 10.44, "b": 3.476, "c": 12.169}, "sites": [["Ba", "4c", 0.2473, 0.25, 0.1487], ["Tb", "4c", 0.0749, 0.25, 0.3889], ["Tb", "4c", 0.0775, 0.25, 0.8904], ["O", "4c", 0.0706, 0.25, 0.5747], ["O", "4c", 0.29, 0.25, 0.8391], ["O", "4c", 0.3831, 0.25, 0.5183], ["O", "4c", 0.482, 0.25, 0.2827]], "relaxed_in": "r²SCAN", "starting_structure": "a calculated one from the Materials Project"}, "ground_state": {"method": "r²SCAN", "program": "our DFT code", "energy_above_hull_meV_per_atom": 0, "magnetic_order_without_4f_moments": "none"}, "notes_on_the_results": {"notes": ["The conductivity would be 6% higher without four-phonon scattering, and unchanged in the relaxation-time approximation.", "Our own correction for the longest sound waves, which phono3py's mesh samples poorly, gives 14% of the conductivity.", "The grains' walls are taken to scatter every phonon. The conductivity in grains includes 0.39 W/(m K) of tunnelling, which was calculated again with the walls' scattering added to the modes' widths. The values by axis within one grain include tunnelling.", "Tunnelling isn't calculated again for the mean values without four-phonon scattering and with one isotope of each element, but is held at 0.39 W/(m K).", "By the fitted force constants, the lowest optical mode at Γ is 50 cm⁻¹, moving the atoms mostly along b, with 55% of its kinetic energy on Tb (53% on Tb1) and 39% on Ba; and the lowest mode of the waves that double the cell, at q = (0, 0, 1/2), is 35 cm⁻¹, moving the atoms mostly along b, with 58% of its kinetic energy on Tb (34% on Tb1 and 24% on Tb2) and 32% on Ba. Under 40 cm⁻¹ the fit can be off by tens of cm⁻¹, and can hide a weak instability. A mode can be low because its atoms are heavy, so these shares needn't show which atom is held most loosely.", "A separate calculation of its harmonic spectrum, by frozen waves, found no imaginary mode at its own wavevectors.", "The remaining notes are on the crystal's structure and ground state.", "Learned potentials relaxed some other structures of this formula and put them higher, and DFT didn't calculate them, so one may still be lower."]}, "run_times": {"this_property": ["Drawing of randomly displaced supercells: 2 s on 4 vCPUs (Intel Xeon).", "Our DFT code, r²SCAN single point, 54 runs: from 10 s (84 atoms, 4 k-points) to 38 s (140 atoms, 4 k-points) on 16 vCPUs (AMD EPYC), summing to 15 min.", "Our DFT code, r²SCAN DFPT permittivity and Born charges with their ground state (28 atoms, 24 k-points, 24-point k-mesh for the field's response in a reduced basis): 3.7 min on 16 vCPUs (AMD EPYC).", "phono3py and FourPhonon, phonon Boltzmann transport with three-phonon scattering and randomly sampled four-phonon processes, after a fit of force constants to given forces (28 atoms, 195 three-phonon q-points): 7.7 min on 16 vCPUs (AMD EPYC).", "Together these used 7.0 vCPU-hours."]}}